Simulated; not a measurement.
{"formula": "In4Se5S", "space_group": "C2/m", "property": "surface energy and work function", "of": {"face": "(4 0 1)", "termination": "half a plane of Se2S, with In at 0.66 Å beneath it as cut"}, "method": {"name": "r²SCAN+rVV10 on a slab", "program": "dft", "known_error": "In our r²SCAN tests, work functions were 0.2 eV too low on average and up to 0.7 (37 faces of 16 crystals), and five elements' mean surface energies within 21% of measurement; compounds' are untested."}, "notes": ["The surface stress is rough: in our test on one face of a metal, it went from 0.8 to 1.9 N/m with the mesh and the thickness.", "The cut leaves half of one plane on each side, and a face that ends in a whole plane can have very different values.", "The cut breaks 5.1 In–Se (2.69 to 2.83 Å) and 3.8 In–S (2.79 to 2.83 Å) bonds per nm², for the two new faces together.", "The slab is bare and stoichiometric. A learned potential (PET-OMat) chose its cut and starting positions, from which r²SCAN+rVV10 relaxed it, with its middle held. A reconstruction may have been missed, and no other thickness was tried."], "caution": "Some of these results are doubtful; see the notes after them.", "structure": {"cell": {"a": 16.922, "b": 3.912, "c": 7.914, "beta": 106.48}, "sites": [["In", "4i", 0.1716, 0, 0.6199], ["In", "4i", 0.4952, 0, 0.2397], ["Se", "2a", 0, 0, 0], ["Se", "4i", 0.3334, 0, 0.1505], ["Se", "4i", 0.3399, 0, 0.6305], ["S", "2c", 0, 0, 0.5]], "relaxed_in": "r²SCAN+rVV10", "starting_structure": "a calculated one from the Alexandria database", "slab": {"atoms": 80, "thickness_A": 12.9, "surface_cell": {"a": 7.82, "b": 20.05, "gamma": 84.4}}}, "values": {"surface_energy_J_per_m2": 0.36, "work_function_eV": null, "tensile_surface_stress_averaged_over_directions_N_per_m": 0.1, "outer_atoms_move_out_from_slab_middle_A": {"S": -0.11, "Se": 0.01}}, "ground_state": {"method": "r²SCAN+rVV10", "program": "dft", "energy_above_hull_meV_per_atom": 65, "magnetic_order": "none"}, "notes_on_the_results": {"notes": ["The crystal has next to no gap, but the slab has one of 0.38 eV, and its Fermi level is taken at the middle of that. So its levels are unreliable, and aren't given as values.", "The atoms of so soft a crystal can stay where the learned potential left them, with forces under the limit, so the outer atoms' moves are unsure.", "The remaining notes are on the crystal's structure and ground state.", "The ground state's bands, in r²SCAN+rVV10, touch or overlap only slightly, and that functional can close a real gap."]}, "run_times": {"this_property": ["The learned potential PET-OMat, first guess at the structure, which DFT may not use (10 atoms): 8 s on 4 vCPUs (AMD EPYC).", "The learned potential PET-OMat, screening and relaxations of candidate slabs, 4 runs (at most 112 atoms): from 30 s (1 face) to 6.3 min (16 faces) on 16 vCPUs (AMD EPYC), summing to 11 min.", "r²SCAN+rVV10 relaxation in a fixed cell (20 atoms, 50 k-points, cell with vacuum, 5 steps): 91 s on 4 vCPUs (Intel Xeon 6975P-C).", "r²SCAN+rVV10 relaxation in a fixed cell, 2 runs (cell with vacuum): 7 s (40 atoms, 30 k-points, 7 steps) and 12 s (80 atoms, 10 k-points, 8 steps) on one H100 GPU.", "r²SCAN+rVV10 single point, 2 runs: 71 s (20 atoms, 98 k-points, cell with vacuum) and 2.3 min (10 atoms, 784 k-points) on 4 vCPUs (Intel Xeon).", "r²SCAN+rVV10 single point, 3 runs: from 4 s (20 atoms, 504 k-points) to 5 s (20 atoms, 441 k-points) on one H100 GPU, summing to 15 s.", "r²SCAN+rVV10 single point (80 atoms, 21 k-points, cell with vacuum): 2.7 min on 16 vCPUs (AMD EPYC).", "r²SCAN+rVV10 single point with band energies (20 atoms, 98 k-points, bands at 26 k-points, cell with vacuum): 4 s on one H100 GPU.", "r²SCAN+rVV10 single point with band energies, 2 runs (cell with vacuum): 2.3 min (40 atoms, 56 k-points, bands at 21 k-points) and 6.4 min (80 atoms, 21 k-points, bands at 11 k-points) on 16 vCPUs (Intel Xeon).", "Together these used 6.2 vCPU-hours and 38 s of an H100.", "These runs were for 3 cuts of its faces together."]}}